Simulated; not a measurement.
{"formula": "Ce3Ga", "space_group": "Pm-3m", "property": "a calculation that gave no result", "of": {"calculation": "magnetocrystalline anisotropy", "settings": {"functional": "r2SCAN", "self-consistent": false}}, "method": {"name": "magnetocrystalline anisotropy, for the crystal as relaxed in r²SCAN", "program": "dft"}, "notes": ["The remaining notes are on the crystal's structure and ground state.", "r²SCAN leaves the 4f electron of trivalent Ce at the Fermi level, which can make an insulator a metal. A partly filled 4f shell has several states in r²SCAN, and a calculation can end in one that is up to 0.1 eV per atom above the lowest.", "r²SCAN can give a metal moments that are too large, or that the real one lacks, and can choose the wrong order."], "caution": "The crystal's structure or ground state is in some doubt; see the notes after the results.", "structure": {"cell": {"a": 4.7}, "sites": [["Ce", "3c", 0, 0.5, 0.5], ["Ga", "1a", 0, 0, 0]], "relaxed_in": "r²SCAN", "starting_structure": "a calculated one from the Materials Project"}, "ground_state": {"method": "r²SCAN", "program": "dft", "energy_above_hull_meV_per_atom": 3, "magnetic_order": "ferromagnetic"}, "notes_on_the_results": {"notes": ["No orbital moments are given, since the spins' response to spin–orbit coupling could not be solved. By its cubic symmetry the crystal has no anisotropy of second order.", "The remaining notes are on the crystal's structure and ground state.", "Learned potentials relaxed some other structures of this formula and put them higher, and DFT didn't calculate them, so one may still be lower."]}, "run_times": {"this_calculation": ["r²SCAN single point with force-theorem magnetic anisotropy, stopped by an error (4 atoms, 500 k-points, spin-polarised): 10 s on 16 vCPUs (AMD EPYC)."]}}